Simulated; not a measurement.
{"formula": "Y2MgVO6", "space_group": "P2_1/c", "property": "effective masses", "method": {"name": "r²SCAN+U without spin–orbit coupling or phonons, as the bare bands' conductivity masses, averaged over each edge's carriers at 300 K", "program": "The DFT code and BoltzTraP2 26.3.1"}, "notes": ["A carrier's mass is the harmonic mean over directions.", "The distance to the next band is the least at one k-point, among the states within 0.1 eV of the edge.", "The moments are held in their order, which a real crystal may have lost at 300 K. Another order, even of nearly the same energy, can halve or double a heavy mass.", "Values are capped at 50 mₑ. A heavier mass is only rough, and the interpolation's noise can make it far too light.", "These masses can depend strongly on the U, and with the same U two codes differed by a quarter in one of our tests. Real carriers in such a crystal may hop as small polarons, which are left out.", "The remaining notes are on the crystal's structure and ground state.", "r²SCAN+U can choose the wrong magnetic order, or give one to a crystal that really has none.", "A U can give moments to a compound with one d electron that really has none, as it does the metal SrVO₃, and VO₂, whose ions really pair."], "caution": "Some of these results are doubtful; see the notes after them.", "values": {"electron_mass_mₑ": 23, "electron_masses_by_direction_mₑ": {"at 7° from c": 11, "at 7° from the normal to the bc plane": 27, "along b": "over 50"}, "electron_density_of_states_mass_mₑ": 17, "effective_density_of_conduction_states_at_300_K_per_cm3": 1.7e+21, "distance_to_the_next_conduction_band_of_its_spin_eV": 0.0, "hole_mass_mₑ": 16, "hole_masses_by_direction_mₑ": {"along a": 9.2, "along b": 13, "normal to the ab plane": "over 50"}, "hole_density_of_states_mass_mₑ": 14, "effective_density_of_valence_states_at_300_K_per_cm3": 1.3e+21, "distance_to_the_next_valence_band_of_its_spin_eV": 0.0}, "structure": {"cell": {"a": 5.282, "b": 5.609, "c": 9.129, "beta": 124.96}, "sites": [["Y", "4e", 0.2265, 0.0688, 0.7482], ["Mg", "2a", 0, 0, 0], ["V", "2d", 0.5, 0, 0.5], ["O", "4e", 0.1455, 0.1906, 0.4463], ["O", "4e", 0.2529, 0.7036, 0.4398], ["O", "4e", 0.3708, 0.0366, 0.2623]], "relaxed_in": "r²SCAN+U (U = 1 eV on V)", "starting_structure": "a calculated one from the Alexandria database"}, "ground_state": {"method": "r²SCAN+U", "program": "dft", "energy_above_hull_meV_per_atom": 5, "magnetic_order": "antiferromagnetic"}, "notes_on_the_results": {"notes": ["Electrons: 11.1 mₑ at 7° from c, 27.1 at 7° from the normal to the bc plane and 190 along b, with a harmonic mean of 22.7. Their density-of-states mass, with all bands and valleys, is 16.7 mₑ. At the edge's own wavevector, the next band of its spin lies 0.06 eV higher. Among the states within 0.1 eV of the edge, that vertical distance falls to zero.", "Holes: 9.18 mₑ along a, 13.3 along b and 140 normal to the ab plane, with a harmonic mean of 15.7. Their density-of-states mass, with all bands and valleys, is 14.2 mₑ. At the edge's own wavevector, the next band of its spin lies 0.03 eV lower. Among the states within 0.1 eV of the edge, that vertical distance falls to zero.", "The gap of these bands, 1.35 eV, is well under HSE06's, 2.97, but HSE06 can overstate the gaps of such compounds, so either may be the nearer.", "The magnetic cell is twice as large as the crystal's primitive cell. That folds the bands, so the next band can be the same one, brought from another wavevector."], "on_the_method": {"known_error": "We have no test on magnets or on bands as narrow as its electrons' and holes', whose masses depend strongly on the functional and the U, and whose real carriers often hop as small polarons."}}, "run_times": {"this_property": ["r²SCAN+U single point with band energies, 5 runs (40 atoms, 96 k-points, spin-polarised): from 55 s (bands at 2 k-points) to 7.0 min (bands at 320 k-points) on 16 vCPUs (AMD EPYC), summing to 20 min.", "BoltzTraP2, band interpolation and Boltzmann transport (40 atoms, 12 bands, 167 irreducible k-points): 4 s on 4 vCPUs (Intel Xeon).", "Together these used 5.5 vCPU-hours."]}}